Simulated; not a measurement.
{"formula": "Li3Sr2TaN4", "space_group": "Pnnm", "property": "elastic stiffness", "method": {"name": "r²SCAN, from the stresses under strains of about 1% with the atoms relaxed, at 0 K", "program": "dft", "known_error": "In our tests of r²SCAN on semiconductors and insulators without moments, the bulk modulus was typically 6% from the measured one (167 crystals), and the shear modulus 4%, mostly too high (57)."}, "notes": ["The constants are the independent ones, in Voigt's notation, with x along a and y in the plane of a and b.", "The first three moduli are a polycrystal's, as Hill's means of Reuss's and Voigt's bounds, and they give the sound speeds and the Debye temperature. The hydrostatic bulk modulus is a single crystal's, in the limit of zero pressure. The minimum conductivity is Cahill's estimate of what vibrations alone would carry in the same solid fully disordered, at high temperature, and isn't the crystal's.", "An elastically stable crystal can still have unstable vibrations.", "The values leave out spin–orbit coupling.", "The remaining notes are on the crystal's structure and ground state.", "The gap in r²SCAN is typically 20 to 30% too narrow, by our tests."], "values": {"bulk_modulus_GPa": 92.9, "shear_modulus_GPa": 55.2, "young_modulus_GPa": 138, "poisson_ratio": 0.25, "elastically_stable": true, "elastic_constants_GPa": {"C11": 182, "C12": 52.3, "C13": 68.1, "C22": 172, "C23": 46.1, "C33": 153, "C44": 44.8, "C55": 65.4, "C66": 55.3}, "density_g_per_cm3": 5.29, "hydrostatic_bulk_modulus_GPa": 92.6, "bulk_modulus_bounds_GPa": [92.6, 93.3], "shear_modulus_bounds_GPa": [54.5, 55.8], "universal_anisotropy_index": 0.13, "bulk_over_shear_modulus": 1.68, "young_moduli_along_x_y_z_GPa": [145, 152, 123], "linear_compressibilities_along_x_y_z_per_TPa": [2.86, 3.84, 4.1], "longitudinal_sound_speed_km_per_s": 5.61, "transverse_sound_speed_km_per_s": 3.23, "mean_sound_speed_km_per_s": 3.59, "debye_temperature_K": 447, "minimum_lattice_thermal_conductivity_W_per_m_K": 1.2}, "structure": {"cell": {"a": 8.683, "b": 8.973, "c": 6.977}, "sites": [["Li", "4g", 0.2043, 0.422, 0], ["Li", "8h", 0.0205, 0.3661, 0.2388], ["Sr", "4e", 0, 0, 0.2607], ["Sr", "4g", 0.2403, 0.7525, 0], ["Ta", "4g", 0.2864, 0.1373, 0], ["N", "4g", 0.0754, 0.2217, 0], ["N", "4g", 0.4534, 0.2827, 0], ["N", "8h", 0.1975, 0.5193, 0.2653]], "relaxed_in": "r²SCAN", "starting_structure": "a calculated one from the Materials Project"}, "ground_state": {"method": "r²SCAN", "program": "dft", "energy_above_hull_meV_per_atom": 0, "magnetic_order": "none"}, "run_times": {"this_property": ["r²SCAN relaxation in a fixed cell for the elastic constants, 7 runs (40 atoms, 54 k-points): from 22 s (3 steps) to 42 s (6 steps) on 16 vCPUs (AMD EPYC), summing to 4.1 min."]}}